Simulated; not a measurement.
{"formula": "Co6ZnAl5", "space_group": "Cmmm", "property": "electric field gradients and quadrupole couplings", "method": {"name": "r²SCAN", "program": "dft", "known_error": "In our tests on 74 crystals, none a known magnet or with a U, 83 quadrupole couplings lay typically 10% from the measured ones, but small ones can be far off, and in four salts with nearly degenerate d orbitals Fe's Mössbauer splittings were mostly 1.6 to 3 times too large."}, "notes": ["The gradients are for atoms at rest. Vzz is the tensor's principal value of largest size. A coupling is the size of eQVzz/h, for the isotope's tabulated quadrupole moment Q (Stone, IAEA, INDC(NDS)-0833, 2021). A site's number counts its element's sites in the structure's order.", "The gradients are those of the magnetic state, whose order, uneven filling of the orbitals or slight distortion can give a site a gradient or an asymmetry that the structure's symmetry forbids. Where it makes a site's atoms differ, the largest is given. An NQR line leaves out the hyperfine field of that order, which would split it.", "The remaining notes are on the crystal's structure and ground state.", "r²SCAN puts the magnetic metals Cr, Fe and Co too low in energy beside many of their compounds, so one that has been made can seem unstable, most of all where that element is among its competing phases."], "caution": "Some of these results are doubtful; see the notes after them.", "structure": {"cell": {"a": 3.997, "b": 11.994, "c": 5.645}, "sites": [["Co", "4k", 0, 0, 0.2529], ["Co", "8n", 0, 0.3322, 0.2507], ["Zn", "2b", 0.5, 0, 0], ["Al", "2c", 0.5, 0, 0.5], ["Al", "4i", 0, 0.1657, 0], ["Al", "4j", 0, 0.1669, 0.5]], "relaxed_in": "r²SCAN", "starting_structure": "a calculated one from the Alexandria database"}, "values": {"sites": {"Co1": {"Vzz_1e21_V_per_m2": 0.68, "asymmetry": 0.75, "isotope": "59Co", "quadrupole_coupling_size_MHz": 6.95, "highest_NQR_line_MHz": 1.4}, "Co2": {"Vzz_1e21_V_per_m2": -0.59, "asymmetry": 0.36, "isotope": "59Co", "quadrupole_coupling_size_MHz": 6.03, "highest_NQR_line_MHz": 1.27}, "Zn": {"Vzz_1e21_V_per_m2": 0.12, "asymmetry": 0.17, "isotope": "67Zn", "quadrupole_coupling_size_MHz": 0.368, "highest_NQR_line_MHz": 0.11}, "Al1": {"Vzz_1e21_V_per_m2": -0.25, "asymmetry": 0.43, "Vzz_axis": "along a", "isotope": "27Al", "quadrupole_coupling_size_MHz": 0.875, "highest_NQR_line_MHz": 0.254}, "Al2": {"Vzz_1e21_V_per_m2": -0.01}, "Al3": {"Vzz_1e21_V_per_m2": -0.11, "asymmetry": 0.83, "Vzz_axis": "along b", "isotope": "27Al", "quadrupole_coupling_size_MHz": 0.379, "highest_NQR_line_MHz": 0.103}}}, "ground_state": {"method": "r²SCAN", "program": "dft", "energy_above_hull_meV_per_atom": 28, "magnetic_order": "antiferromagnetic", "kind_of_order_is_decided_in_this_method": false}, "notes_on_the_results": {"notes": ["By Löwdin's projections, Al1's p orbital along the axis of Vzz holds 0.80 electrons, and the two across it 0.87 each on average; Al2's p orbital along the axis of Vzz holds 0.88 electrons, and the two across it 0.84 each on average; Al3's p orbital along the axis of Vzz holds 0.81 electrons, and the two across it 0.81 each on average. These counts move charge from anions to cations, so they compare only between sites with like neighbours, and to about 0.03 electron. In our tests an imbalance of under 0.2 electron followed the gradient poorly.", "At Co1, Co2 and Zn, a coarser mesh of k-points may change the gradient by up to a quarter, or by 0.04 × 10²¹ V/m² where it is small.", "At Al2 the asymmetry comes out as 0.48, with Vzz along b, and 27Al's coupling and highest NQR line as 0.024 and 0.007 MHz. Only Vzz is given as a value, and it shows only that the gradient is near zero, since in a metal so small a one may be mostly the k-mesh's noise.", "Where the asymmetry is near 1, Vzz's sign and axis say little.", "The remaining notes are on the crystal's structure and ground state.", "The magnetic order is undecided, since the lowest states are too close to rank with confidence. DFT often gives a metal weak moments that the real one lacks, so this one's may not be real."]}, "run_times": {"this_property": ["r²SCAN single point with electric field gradients, 2 runs (12 atoms, spin-polarised): 95 s (648 k-points) and 3.2 min (1,344 k-points) on 16 vCPUs (AMD EPYC).", "r²SCAN single point (12 atoms, 648 k-points, spin-polarised): 1.9 min on 16 vCPUs (AMD EPYC).", "Together these used 1.8 vCPU-hours."]}}